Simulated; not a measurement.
{"material": "amorphous SiO₂/largely crystalline HfO₂ with an oxide layer of Al, at 10.9×10¹⁴ cations/cm²", "family": "thinner and thicker dipole layers between amorphous silica and largely crystalline hafnia", "design": {"dopant": "Al", "codopant": null, "share": 50, "cations": 12}, "added_cations_1e14_per_cm2": {"Al": 10.88}, "method": "Learned potentials made this structure. NEP89 quenched the two films, and PET-MAD relaxed them, and then, with every mass set to 25 u, melted the middle of the stack at 5000 K, held it at 3200 K for 4.5 ps, cooled it to 1400 K in 9 ps and then to 100 K, and relaxed it. r²SCAN at 500 eV (PAW, Γ point, dipole correction) then relaxed it for up to 12 steps, towards 0.12 eV/Å. Atoms tagged 0 stayed where the potentials put them, and those tagged 2 moved as one body. The undoped stacks' and crystalline oxides' values were calculated beforehand in the DFT code, with the same PAW files. A threshold shift is the vacuum step of a blank, which is the same stack with a layer of HfO₂, less this stack's. The blank's layer has as many cations as this one. What HSE06 adds to the blank is taken from a blank with eight. No cell was tested for whether bonds still join the silica to the hafnia.", "check_against_measurements": "At this dose the method failed its check. With La, Al and Y, mean shifts from the blank were 0.37 V off, where predicting no shift gives 0.29, though the three came out in the measured order. From the stack with no layer, which wasn't the check's zero, they were 0.20 V off. The measured values were interpolated or scaled from other doses, and the other elements and quantities are unchecked at this one. Measured with Al alone, in other stacks: +40 mV for each 10¹⁴/cm² (Suarez-Segovia et al., IEEE Electron Device Letters), and +0.12 V for 0.56 nm of its oxide (Zheng et al., IEEE Transactions on Electron Devices, 2022).", "limits": "There is no silicon channel, gate metal or fixed charge, and the layer was put at the interface by hand. The potentials have no explicit long-range electrostatics. PET-MAD's energies favour large dipoles more than r²SCAN's do, so it probably exaggerates differences between layers. The slab's free faces can set its gap. The melt's height is fixed by an assumed volume for each oxide, which the added thickness mostly repeats.", "note": "This is one small glass. Its step scatters from glass to glass by 0.6 to 1.2 V, depending on the layer, so only the mean of many is a prediction. A state's shares are as the DFT code divides it among the atoms, and another division would give other shares.", "zero_of_the_shifts": "The blank only adds HfO₂ to HfO₂, which should shift nothing, yet its vacuum step lies 0.41 ± 0.05 V from that of the stack with no layer, for an unknown cause. So the zero of these shifts is unsure by about that much, and those from the blank were mostly more negative than the measured ones.", "threshold_shift_of_all_cells_V": {"mean": 0.295, "standard_error": 0.088, "cells": 125, "mean_from_the_stack_with_no_layer": 0.718}, "r2SCAN": {"vacuum_step_hafnia_less_silica_eV": -1.795, "slab_gap_eV": 3.889, "highest_filled_state_shares": {"O": 0.95, "Si": 0.01, "Hf": 0.0, "Al": 0.04}, "lowest_empty_state_shares": {"O": 0.41, "Si": 0.0, "Hf": 0.57, "Al": 0.02}, "threshold_shift_V": 0.765, "largest_force_left_eV_per_angstrom": 0.108, "dopants": {"Al": {"effective_coordination_number": 4.1, "oxygen_bond_angstrom": 1.797, "share_of_its_oxygens_on_Si": 0.42, "share_of_its_oxygens_on_Hf": 0.56}}, "Si_O_Si_bridges": 40, "oxygens_on_one_Si": 16, "O_O_bonds": 0}, "structure_from_the_learned_potentials": {"cell_angstrom": [10.5, 10.5, 30.0], "elements": "O Si O Si O O Si Si O Si O Si O O O O Si O O O O Si Si O O O Si O O O O O Si O O O O Si O O O O Si O O Si Si Si O O O Si O O Si O O O O O O Si Si O O O O O Si Si Si Si O Hf O O Hf O O O Hf Hf O O O Hf O Hf O Hf O O Hf O O O O Hf O O O O O Hf Hf O O Hf Hf O O Hf Hf O Hf O O Hf O O O O O O O O Hf O Hf O Hf O O O O O O Hf O O O Hf Hf Hf O O O Al Al Al O O Al Al Al Al O Al O O O O O O Al O Al O O O Al Al O O", "tags": "001110000111110001010111100110010101011101101011111100110110000000000011112222222112121111212222121111112121222222222121111222211122121211112111111111111111111111111111111111", "positions_angstrom": [[10.264, 2.8, 5.728], [2.263, 7.018, 7.272], [6.448, 2.191, 13.34], [6.262, 3.004, 14.69], [3.303, 8.346, 10.994], [3.798, 2.827, 8.517], [10.419, 5.594, 7.768], [8.931, 3.667, 6.237], [3.517, 6.931, 6.269], [5.646, 7.143, 13.828], [4.945, 3.923, 14.742], [3.879, 2.178, 10.013], [8.213, 4.8, 12.252], [5.448, 1.846, 10.169], [2.628, 7.058, 8.853], [5.298, 7.05, 8.093], [6.586, 6.3, 8.685], [7.733, 10.332, 13.844], [7.691, 7.498, 8.75], [8.838, 6.934, 10.982], [1.378, 5.684, 7.089], [3.721, 9.893, 11.282], [3.757, 9.558, 14.277], [9.197, 2.407, 10.177], [5.3, 9.842, 11.065], [4.754, 1.205, 6.576], [3.985, 2.627, 6.913], [7.482, 0.545, 10.958], [3.159, 0.711, 10.428], [5.816, 10.239, 8.546], [1.142, 0.468, 6.358], [2.474, 8.67, 14.847], [9.658, 3.0, 8.798], [3.368, 10.192, 12.86], [2.437, 2.69, 6.364], [0.045, 3.216, 14.849], [10.167, 6.987, 8.544], [7.56, 6.076, 11.546], [3.284, 3.377, 10.912], [4.08, 0.154, 15.486], [7.506, 3.908, 5.45], [0.883, 8.279, 10.739], [6.134, 0.358, 10.105], [3.308, 9.922, 7.668], [0.244, 0.522, 11.152], [5.055, 7.336, 6.506], [0.274, 9.705, 10.155], [9.055, 7.657, 9.554], [6.584, 5.755, 10.239], [7.652, 4.044, 14.743], [9.279, 9.244, 9.761], [2.106, 4.226, 11.639], [1.452, 8.335, 6.764], [1.031, 9.946, 8.765], [2.189, 7.307, 10.412], [0.757, 3.271, 11.504], [5.306, 8.948, 6.282], [2.006, 5.792, 11.053], [6.722, 7.023, 12.61], [5.923, 6.235, 5.64], [10.247, 4.506, 8.95], [1.723, 9.815, 7.343], [6.281, 4.722, 6.212], [6.855, 5.044, 7.701], [4.933, 3.802, 6.284], [8.547, 2.899, 7.619], [9.44, 5.187, 6.546], [0.447, 2.175, 8.213], [0.943, 2.064, 6.643], [4.836, 10.209, 7.241], [0.189, 1.869, 15.769], [10.174, 2.054, 11.416], [4.049, 5.165, 20.792], [0.786, 9.252, 19.015], [0.678, 6.388, 24.486], [0.673, 8.83, 24.548], [9.427, 2.442, 24.125], [2.424, 6.437, 22.528], [4.173, 6.387, 24.485], [2.425, 1.19, 22.544], [2.424, 7.683, 24.117], [4.276, 4.531, 18.782], [7.28, 9.68, 16.753], [9.424, 9.162, 22.734], [6.038, 8.781, 19.245], [5.927, 2.442, 24.125], [4.112, 7.754, 20.557], [4.106, 9.302, 19.204], [7.756, 5.361, 20.916], [0.53, 3.889, 18.916], [5.921, 6.441, 22.527], [3.722, 2.725, 17.593], [0.677, 5.024, 23.009], [2.425, 3.908, 22.728], [7.676, 8.83, 24.55], [0.675, 3.586, 24.544], [7.948, 0.11, 20.593], [9.424, 7.686, 24.118], [9.131, 2.943, 19.474], [4.077, 5.868, 17.413], [9.628, 7.979, 18.518], [4.96, 0.414, 17.87], [3.872, 0.031, 20.851], [9.546, 6.684, 20.513], [4.175, 10.276, 23.026], [0.764, 10.436, 20.868], [9.428, 6.438, 22.531], [2.672, 1.013, 17.03], [7.676, 10.278, 23.028], [5.926, 3.912, 22.73], [7.676, 1.144, 24.502], [2.425, 2.44, 24.126], [0.675, 10.276, 23.026], [9.429, 3.908, 22.726], [7.678, 5.024, 23.007], [0.678, 1.143, 24.502], [4.173, 8.828, 24.546], [9.628, 1.251, 20.413], [4.176, 1.142, 24.501], [2.467, 5.496, 15.426], [0.288, 4.81, 17.034], [10.155, 5.599, 14.206], [1.161, 2.326, 20.118], [5.926, 9.166, 22.738], [7.678, 3.587, 24.54], [5.926, 1.194, 22.544], [5.924, 7.684, 24.117], [1.382, 0.833, 15.197], [7.973, 9.342, 18.98], [7.932, 7.921, 20.49], [4.175, 5.024, 23.009], [2.424, 9.163, 22.735], [5.892, 3.068, 18.968], [9.426, 1.189, 22.545], [2.395, 7.84, 18.68], [7.673, 6.39, 24.48], [0.704, 7.212, 16.328], [2.398, 6.474, 20.425], [0.613, 5.204, 20.863], [7.444, 4.58, 17.28], [4.174, 3.585, 24.542], [7.537, 4.272, 19.134], [6.048, 7.032, 20.538], [2.858, 7.191, 16.675], [2.395, 4.27, 13.209], [4.306, 8.595, 17.107], [9.696, 0.048, 18.77], [2.304, 0.984, 20.668], [0.991, 9.545, 15.408], [7.406, 5.489, 15.836], [9.374, 1.009, 15.934], [1.389, 9.71, 17.088], [9.058, 4.007, 13.567], [9.941, 6.409, 17.436], [5.42, 2.1, 17.572], [5.468, 9.803, 16.49], [9.457, 5.462, 18.908], [9.923, 7.182, 15.009], [2.439, 0.247, 18.927], [6.266, 2.108, 16.069], [0.744, 7.803, 20.559], [4.273, 6.407, 13.482], [8.715, 6.648, 16.173], [0.977, 2.259, 17.203], [8.431, 10.147, 15.363], [2.245, 4.953, 18.991], [7.593, 1.064, 12.656], [9.184, 2.205, 12.73], [9.884, 8.967, 14.912], [5.99, 5.713, 19.126], [3.659, 4.95, 14.196], [0.849, 4.784, 15.317], [5.163, 8.715, 14.284], [6.281, 6.596, 15.189]]}, "structure_after_r2SCAN": {"cell_angstrom": [10.5, 10.5, 30.0], "elements": "O Si O Si O O Si Si O Si O Si O O O O Si O O O O Si Si O O O Si O O O O O Si O O O O Si O O O O Si O O Si Si Si O O O Si O O Si O O O O O O Si Si O O O O O Si Si Si Si O Hf O O Hf O O O Hf Hf O O O Hf O Hf O Hf O O Hf O O O O Hf O O O O O Hf Hf O O Hf Hf O O Hf Hf O Hf O O Hf O O O O O O O O Hf O Hf O Hf O O O O O O Hf O O O Hf Hf Hf O O O Al Al Al O O Al Al Al Al O Al O O O O O O Al O Al O O O Al Al O O", "tags": "001110000111110001010111100110010101011101101011111100110110000000000011112222222112121111212222121111112121222222222121111222211122121211112111111111111111111111111111111111", "positions_angstrom": [[10.264, 2.8, 5.728], [2.263, 7.018, 7.272], [6.443, 1.905, 13.152], [6.31, 2.712, 14.506], [3.39, 8.263, 10.965], [3.798, 2.827, 8.517], [10.419, 5.594, 7.768], [8.931, 3.667, 6.237], [3.517, 6.931, 6.269], [5.708, 6.916, 13.752], [5.005, 3.648, 14.55], [3.907, 2.135, 9.991], [8.244, 4.626, 12.104], [5.476, 1.824, 10.163], [2.628, 7.058, 8.853], [5.298, 7.05, 8.093], [6.586, 6.3, 8.685], [7.809, 10.059, 13.63], [7.691, 7.498, 8.75], [8.882, 6.831, 10.947], [1.378, 5.684, 7.089], [3.785, 9.826, 11.219], [3.797, 9.314, 14.14], [9.204, 2.342, 10.143], [5.366, 9.805, 11.042], [4.754, 1.205, 6.576], [3.985, 2.627, 6.913], [7.559, 0.458, 10.812], [3.211, 0.648, 10.385], [5.816, 10.239, 8.546], [1.142, 0.468, 6.358], [2.544, 8.356, 14.604], [9.658, 3.0, 8.798], [3.432, 10.082, 12.793], [2.437, 2.69, 6.364], [0.16, 2.872, 14.636], [10.167, 6.987, 8.544], [7.616, 5.947, 11.481], [3.3, 3.312, 10.919], [4.115, -0.135, 15.37], [7.506, 3.908, 5.45], [0.953, 8.243, 10.757], [6.163, 0.336, 10.062], [3.308, 9.922, 7.668], [0.303, 0.449, 11.147], [5.055, 7.336, 6.506], [0.312, 9.64, 10.152], [9.056, 7.62, 9.553], [6.579, 5.72, 10.218], [7.677, 3.769, 14.541], [9.314, 9.184, 9.804], [2.082, 4.147, 11.582], [1.452, 8.335, 6.764], [1.031, 9.946, 8.765], [2.236, 7.253, 10.415], [0.739, 3.201, 11.443], [5.306, 8.948, 6.282], [2.024, 5.728, 11.045], [6.844, 6.866, 12.608], [5.923, 6.235, 5.64], [10.247, 4.506, 8.95], [1.723, 9.815, 7.343], [6.281, 4.722, 6.212], [6.855, 5.044, 7.701], [4.933, 3.802, 6.284], [8.547, 2.899, 7.619], [9.44, 5.187, 6.546], [0.447, 2.175, 8.213], [0.943, 2.064, 6.643], [4.836, 10.209, 7.241], [0.252, 1.525, 15.537], [10.193, 1.954, 11.352], [4.145, 4.71, 20.535], [0.871, 8.82, 18.772], [0.79, 5.931, 24.214], [0.785, 8.372, 24.276], [9.539, 1.984, 23.853], [2.535, 5.98, 22.256], [4.285, 5.93, 24.213], [2.536, 0.732, 22.272], [2.536, 7.226, 23.845], [4.383, 4.112, 18.529], [7.378, 9.285, 16.496], [9.536, 8.705, 22.463], [6.149, 8.298, 18.971], [6.038, 1.984, 23.853], [4.217, 7.307, 20.304], [4.233, 8.875, 18.968], [7.884, 4.909, 20.657], [0.632, 3.465, 18.616], [6.033, 5.984, 22.255], [3.824, 2.293, 17.389], [0.789, 4.567, 22.738], [2.536, 3.45, 22.456], [7.787, 8.373, 24.278], [0.787, 3.129, 24.272], [8.059, -0.329, 20.344], [9.536, 7.228, 23.846], [9.244, 2.507, 19.207], [4.16, 5.545, 17.276], [9.725, 7.545, 18.272], [5.162, -0.029, 17.696], [3.983, -0.402, 20.601], [9.647, 6.238, 20.245], [4.287, 9.819, 22.754], [0.878, 9.992, 20.604], [9.539, 5.98, 22.259], [2.711, 0.636, 16.829], [7.788, 9.82, 22.756], [6.038, 3.455, 22.458], [7.788, 0.687, 24.231], [2.537, 1.982, 23.854], [0.787, 9.819, 22.754], [9.54, 3.45, 22.454], [7.79, 4.567, 22.735], [0.79, 0.685, 24.23], [4.285, 8.371, 24.274], [9.75, 0.826, 20.141], [4.288, 0.685, 24.229], [2.599, 5.187, 15.307], [0.427, 4.444, 16.743], [10.247, 5.272, 13.968], [1.261, 1.88, 19.852], [6.038, 8.709, 22.466], [7.79, 3.129, 24.268], [6.037, 0.736, 22.272], [6.036, 7.227, 23.845], [1.423, 0.467, 14.977], [8.065, 8.914, 18.741], [8.042, 7.486, 20.242], [4.286, 4.566, 22.737], [2.536, 8.705, 22.463], [6.012, 2.633, 18.738], [9.538, 0.731, 22.273], [2.476, 7.434, 18.458], [7.785, 5.932, 24.209], [0.77, 6.878, 16.075], [2.497, 6.033, 20.163], [0.711, 4.763, 20.6], [7.525, 4.212, 17.05], [4.286, 3.128, 24.27], [7.646, 3.828, 18.884], [6.159, 6.598, 20.281], [2.929, 6.85, 16.489], [2.334, 4.133, 13.172], [4.369, 8.239, 16.87], [9.794, -0.378, 18.518], [2.409, 0.546, 20.405], [1.046, 9.18, 15.177], [7.43, 5.18, 15.662], [9.426, 0.686, 15.723], [1.465, 9.318, 16.852], [9.088, 3.793, 13.389], [10.044, 5.994, 17.166], [5.522, 1.655, 17.368], [5.568, 9.399, 16.25], [9.564, 5.028, 18.627], [9.988, 6.841, 14.777], [2.554, -0.184, 18.686], [6.327, 1.789, 15.852], [0.84, 7.359, 20.315], [4.36, 6.173, 13.326], [8.79, 6.28, 15.928], [1.038, 1.885, 16.986], [8.508, 9.812, 15.135], [2.346, 4.5, 18.751], [7.654, 0.842, 12.519], [9.184, 2.038, 12.644], [9.936, 8.622, 14.676], [6.103, 5.265, 18.902], [3.756, 4.715, 14.045], [1.015, 4.428, 14.993], [5.232, 8.491, 14.208], [6.269, 6.317, 15.123]]}, "run_times": ["melt and quench of 2 cells with the learned potential PET-MAD, 64 runs (174 atoms): 3,056 to 6,190 s each on 4 vCPUs (AMD EPYC).", "r²SCAN relaxation, 128 runs (174 atoms): 103 to 1,002 s each on 16 vCPUs (AMD EPYC, Intel Xeon).", "HSE06 single point, 4 runs (174 atoms): 357 to 930 s each on 16 vCPUs (AMD EPYC, Intel Xeon)."]}